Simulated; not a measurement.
{"formula": "Ba2PtZn2", "space_group": "C2/m", "property": "surface energy and work function", "of": {"face": "(1 0 0)", "termination": "Ba, with Zn at 1.38 Å, Pt at 1.78 Å and Zn at 2.40 Å beneath it as cut"}, "method": {"name": "r²SCAN on a slab", "program": "dft", "known_error": "In our r²SCAN tests, work functions were 0.2 eV too low on average and up to 0.7 (37 faces of 16 crystals), and five elements' mean surface energies within 21% of measurement; compounds' are untested."}, "notes": ["The surface stress is rough: in our test on one face of a metal, it went from 0.8 to 1.9 N/m with the mesh and the thickness.", "The cut isn't flat, but goes round some atoms.", "The cut breaks 18.6 Ba–Zn (3.49 to 3.63 Å), 3.7 Ba–Pt (3.62 Å) and 1.9 Zn–Zn (2.71 Å) bonds per nm², for the two new faces together.", "The slab is bare and stoichiometric. A learned potential (PET-OMat) chose its cut and starting positions, from which r²SCAN relaxed it, with its middle held. A reconstruction may have been missed, and no other thickness was tried.", "The values leave out spin–orbit coupling."], "structure": {"cell": {"a": 12.122, "b": 4.372, "c": 12.293, "beta": 113.5}, "sites": [["Ba", "4i", 0.0881, 0, 0.3872], ["Ba", "4i", 0.2982, 0, 0.867], ["Pt", "4i", 0.4277, 0, 0.1834], ["Zn", "4i", 0.0359, 0, 0.9088], ["Zn", "4i", 0.3722, 0, 0.3641]], "relaxed_in": "r²SCAN", "starting_structure": "a calculated one from the Alexandria database", "slab": {"atoms": 30, "thickness_A": 16.7, "surface_cell": {"a": 4.37, "b": 12.29, "gamma": 90.0}}}, "values": {"surface_energy_J_per_m2": 0.63, "work_function_eV": 2.21, "tensile_surface_stress_averaged_over_directions_N_per_m": 0.1, "outer_atoms_move_out_from_slab_middle_A": {"Ba": -0.06}}, "ground_state": {"method": "r²SCAN", "program": "dft", "energy_above_hull_meV_per_atom": 32, "magnetic_order": "none"}, "notes_on_the_results": {"notes": ["Another cut of this face gives 0.56 J/m²."]}, "run_times": {"this_property": ["The learned potential PET-OMat, first guess at the structure, which DFT may not use (10 atoms): 9 s on 4 vCPUs (AMD EPYC).", "The learned potential PET-OMat, screening and relaxations of candidate slabs, 3 runs (at most 112 atoms): from 25 s (1 face) to 5.4 min (15 faces) on 16 vCPUs (AMD EPYC), summing to 6.7 min.", "r²SCAN relaxation in a fixed cell, 4 runs (cell with vacuum): from 27 s (10 atoms, 81 k-points, 4 steps) to 2.4 min (30 atoms, 36 k-points, 5 steps) on 16 vCPUs (Intel Xeon), summing to 5.8 min.", "r²SCAN single point, 7 runs: from 26 s (10 atoms, 169 k-points, cell with vacuum) to 78 s (10 atoms, 780 k-points) on 16 vCPUs, summing to 5.8 min.", "Together these used 4.9 vCPU-hours.", "These runs were for 4 cuts of its faces together."]}}